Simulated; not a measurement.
{"formula": "Ce2MnO2S2", "space_group": "C2/m", "property": "relaxed structure and formation energy", "method": {"name": "r²SCAN", "program": "dft", "known_error": "On compounds other than oxides and halides in our tests, it missed measured formation enthalpies by 0.06 eV per atom and volumes by 1.6% on average. Its competing phases and elements may have used any of our builds. Put on one zero, their energies agreed within 0.13 meV per atom in nine of ten, but about one magnetic run in fifty ended in another state."}, "notes": ["A learned potential took the relaxation's first steps, and DFT finished it. No distortion of lower symmetry was looked for, except any that an order of spins or orbitals brings, so the crystal may be unstable against one.", "The hull is built from a list of measured and predicted phases of these elements, in the same method. Most of those were relaxed by a learned potential and then loosely by DFT, which in a few left the potential's cell as it was.", "In our tests the cohesive energies of 22 transition metals missed by 0.4 eV per atom on average, and a compound carries its elements' errors in proportion.", "Our list of phases has no other structure of this formula, so none was compared.", "r²SCAN leaves the 4f electron of trivalent Ce at the Fermi level, which can make an insulator a metal. A partly filled 4f shell has several states in r²SCAN, and a calculation can end in one that is up to 0.1 eV per atom above the lowest.", "Its gap is called direct or indirect in the zone of the magnetic cell, which is twice as large as the crystal's primitive cell and folds its bands.", "Beside the open 4f shell of trivalent Ce, Eu or Yb, the gap in r²SCAN usually opens at the 4f levels, and was 4 to 8 times too narrow in our tests on five oxides.", "r²SCAN can choose the wrong magnetic order, or give one to a crystal that really has none.", "The moment on Ce is the spin alone, without the orbital moment, which opposes the spin and is usually larger."], "values": {"formation_energy_eV_per_atom": -2.684, "energy_above_hull_meV_per_atom": 55, "cohesive_energy_eV_per_atom": 5.94, "band_gap_eV": 0.55, "gap_is_direct": false, "least_direct_gap_eV": 0.64, "density_g_per_cm3": 5.55, "volume_Å3_per_atom": 18.42, "magnetic_order": "antiferromagnetic", "kind_of_order_is_decided_in_this_method": true, "net_moment_μB_per_formula_unit": 0.0, "dimensions_of_bonding": 3, "is_polar": false, "nearest_neighbours_Å": {"Mn–O": 2.01, "Ce–O": 2.3, "Mn–S": 2.72}, "neighbours": {"Ce": "3 O (2 at 2.30 and 1 at 2.39 Å), 5 S (1 at 3.03, 2 at 3.08 and 2 at 3.33 Å), 3 Mn (1 at 3.53 and 2 at 3.57 Å) and 5 Ce (2 at 3.75, 1 at 3.79 and 2 at 3.86 Å)", "Mn": "2 O at 2.01 Å (180° apart) and 4 S at 2.72 Å [MnO₂S₄ octahedron]", "O": "1 Mn at 2.01 Å and 3 Ce (2 at 2.30 and 1 at 2.39 Å)", "S": "2 Mn at 2.72 Å (90° apart) and 5 Ce (1 at 3.03, 2 at 3.08 and 2 at 3.33 Å)"}, "shortest_distances_of_other_pairs_Å": {"Mn–Mn": 3.86}, "lowest_mixture_of_other_formulas": [{"formula": "Ce2O2S", "space_group": "P-3m1", "share_of_atoms": 0.714, "formation_energy_eV_per_atom": -3.386, "structure_is_from": "the Materials Project"}, {"formula": "MnS", "space_group": "F-43m", "share_of_atoms": 0.286, "formation_energy_eV_per_atom": -1.12, "structure_is_from": "the Materials Project"}], "energy_above_that_mixture_meV_per_atom": 55}, "structure": {"cell": {"a": 11.434, "b": 3.862, "c": 6.88, "beta": 121.89}, "sites": [["Ce", "4i", 0.1903, 0, 0.7293], ["Mn", "2a", 0, 0, 0], ["O", "4i", 0.1968, 0, 0.0829], ["S", "4i", 0.4385, 0, 0.6808]], "relaxed_in": "r²SCAN", "before_relaxation": {"source": "a calculated one from the Alexandria database", "space_group": "C2/m", "cell": {"a": 11.481, "b": 3.829, "c": 6.871, "beta": 121.57}, "sites": [["Ce", "4i", 0.1848, 0, 0.727], ["Mn", "2a", 0, 0, 0], ["O", "4i", 0.2019, 0, 0.0878], ["S", "4i", 0.4388, 0, 0.6798]]}}, "notes_on_the_results": {"notes": ["Through its 3 O and 5 S, Ce shares faces with 3 Ce and 1 Mn, edges with 6 Ce and 3 Mn, and corners with 4 Ce and 4 Mn. Through its 2 O and 4 S, Mn shares faces with 2 Ce, edges with 6 Ce and 2 Mn, and corners with 8 Ce.", "The formation energy is relative to fcc Ce, antiferromagnetic δ-Mn (lower in r²SCAN than its usual form), O₂ molecules and orthorhombic S₈.", "The MnS in the mixture lies 45 meV per atom below its usual form, which is in space group Fm-3m (COD 9008675).", "The relaxed crystal is itself among the listed phases, one from Alexandria."]}, "run_times": {"relaxation_and_ground_state": ["The learned potential PET-OMat, first guess at the structure, which DFT may not use (7 atoms): 11 s on 4 vCPUs (AMD EPYC).", "r²SCAN single point, 4 runs (spin-polarised): from 44 s to 1.9 min (both of those: 7 atoms, 144 k-points, light settings) on 4 vCPUs (AMD EPYC), summing to 5.6 min.", "r²SCAN single point, 3 runs (14 atoms, spin-polarised, light settings): from 38 s to 2.8 min (both of those: 108 k-points) on 16 vCPUs, summing to 6.1 min.", "r²SCAN relaxation, 2 runs (spin-polarised): 24 s (7 atoms, 144 k-points, 7 steps) and 41 s (14 atoms, 180 k-points, 5 steps) on 16 vCPUs (Intel Xeon).", "r²SCAN single point, 7 runs (spin-polarised): from 6 s (14 atoms, 72 k-points, light settings) to 40 s (14 atoms, 180 k-points) on 16 vCPUs, summing to 2.1 min.", "r²SCAN single point, 6 runs (spin-polarised): from 10 s (7 atoms, 144 k-points, light settings) to 25 s (7 atoms, 288 k-points) on 4 vCPUs (AMD EPYC), summing to 1.7 min.", "r²SCAN single point with band energies, 3 runs (14 atoms, 180 k-points, spin-polarised): from 16 s (bands at 30 k-points) to 89 s (bands at 251 k-points) on 16 vCPUs, summing to 2.3 min.", "Together these used 3.6 vCPU-hours."]}}